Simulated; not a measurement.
{"formula": "Ba2Ag3Zn", "space_group": "Fmmm", "property": "orbital make-up of the electronic states", "method": {"name": "r²SCAN, with Löwdin's projections of the states", "program": "our DFT code", "known_error": "In our tests on 61 crystals, our DFT code and VASP agreed within 0.05 eV on a centre and 1 point on a share nine times in ten, but another choice of orbitals often changes a share by 10 to 60% of itself, and typically moves a centre by 0.1 eV, or by 0.3 for an early metal's d and 0.7 for a metal's p."}, "notes": ["Our DFT code projects the states on free atoms' orbitals, made orthogonal by Löwdin's method, and our own script averages over energy, so counts and shares are approximate.", "A shell's centre is the mean energy of the middle 80% of its filled states, over all its element's atoms, and its marks are the means around their 10% and 90% points. Its count includes its share of the bonds, so a formally empty shell has one too.", "In our tests against measurement (in arXiv:1505.05245 and arXiv:2007.11150), r²SCAN put the d states of Zn and Cd 1.6 to 3.2 eV too high.", "Energies are from the Fermi level, and states are counted down to −12 eV, or −17 for Ba 5p and Zn 3d. A shell may have gaps between its marks, so its centre is a mean and needn't be a level. Weight in a distant band can pull a mark far out, and the centre too.", "Densities of states are of both spins, and are converged to about 5%, except beside narrow peaks and in dips. Those at the Fermi level are averaged over about 0.1 eV, so beside a steep edge they take in its tail.", "The empty d shell of Ba is projected on for the shares, and not for the counts.", "The d shell of Ba is wide enough to take in part of the neighbours' states, so its weight at the Fermi level can be too high.", "These states are calculated without spin–orbit coupling, which would split Ba 5p."], "caution": "Some of these results are doubtful; see the notes after them.", "values": {"filled_shells": {"Ba 5p": {"electrons_per_atom": 6.0, "centre_eV": -14.2, "lower_mark_eV": -14.3, "upper_mark_eV": -14.1}, "Ag 4d": {"electrons_per_atom": 9.9, "centre_eV": -5.01, "lower_mark_eV": -5.6, "upper_mark_eV": -4.4}, "Zn 3d": {"electrons_per_atom": 10.0, "centre_eV": -7.58, "lower_mark_eV": -7.6, "upper_mark_eV": -7.5}}, "states_at_the_fermi_level_per_eV_per_atom": 0.68, "mean_states_per_eV_per_atom_in_ranges_from_the_fermi_level": {"−1.5 to 0 eV": 0.33, "−0.3 to 0 eV": 0.53, "0 to 0.3 eV": 0.68, "0 to 1.5 eV": 0.87}, "shares_at_the_fermi_level_percent": {"Ba 5d": 51, "Ag 4d": 2, "the rest": 47}, "states_at_the_fermi_level_per_eV_per_atom_of_its_element": {"Ba 5d": 1.03, "Ag 4d": 0.033, "Zn 3d": 0.005}}, "structure": {"cell": {"a": 8.98, "b": 9.52, "c": 16.514}, "sites": [["Ba", "8f", 0.25, 0.25, 0.25], ["Ba", "8g", 0.2474, 0, 0], ["Ag", "8i", 0, 0, 0.1712], ["Ag", "16m", 0, 0.2426, 0.4146], ["Zn", "8i", 0, 0, 0.3335]], "relaxed_in": "r²SCAN", "starting_structure": "a calculated one from the Alexandria database"}, "ground_state": {"method": "r²SCAN", "program": "our DFT code", "energy_above_hull_meV_per_atom": 12, "magnetic_order": "none"}, "notes_on_the_results": {"notes": ["Within 1.5 eV of the Fermi level the density of states, per eV and atom and averaged over about 0.1 eV, is highest (1.20) at +1.20 eV. Within 1.5 eV of the Fermi level it is lowest (0.22) at −0.65 eV.", "The rest of the states lies in shells that aren't named, such as most elements' outer s, or in no orbital, as between the atoms. At the Fermi level it is so large that the named shells are a poor description. Most metals' empty p shells aren't projected on, so their neighbours' counts and shares take in part of that weight."]}, "run_times": {"this_property": ["Our DFT code, r²SCAN single point with density of states, 2 runs (12 atoms, 6×6×6 k-mesh, 11×11×11 k-mesh for the density of states): 43 to 57 s each on 16 vCPUs (AMD EPYC).", "Of these, the runs added for the analysis of the shells (methods run: r²SCAN) used 15 vCPU-minutes.", "Of these, the runs added for the analysis of the Fermi level (methods run: r²SCAN) used 11 vCPU-minutes.", "A calculation may also rest on runs that weren't added for it."]}}